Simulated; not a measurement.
{"formula": "BiGaRuO6", "space_group": "P4_2nm", "property": "lattice thermal conductivity", "of": {"temperature_K": 600}, "method": {"name": "the phonons' Boltzmann equation with three-phonon, four-phonon and isotope scattering but none by spins, and wave-like tunnelling between branches, on forces from r²SCAN", "program": "The DFT code, phono3py 4.13 and FourPhonon 1.3, with our own scripts for the force constants", "known_error": "In our test of r²SCAN near 300 K on 44 crystals that are bonded in three dimensions, it lay typically 13% above single crystals' measured values and 50% above polycrystals', and one in ten was off by a factor of 2. None of those was a metal or a magnet, or held hydrogen."}, "notes": ["The crystal is taken as perfectly ordered, and any mixing of its elements on one kind of site, as in a solid solution, would usually lower the conductivity, and greatly if their masses differ widely.", "The conductivity is a mean over directions, for the perfect lattice as it is at 0 K, whether or not that survives to this temperature.", "The force constants were fitted to the forces in 40 randomly displaced supercells, without the long-range forces of Born charges, for which the crystal's gap in r²SCAN is too narrow.", "The forces are those of the antiferromagnetic state that was calculated, at 0 K. Heat that the spins carry is left out, and so is their scattering of phonons. That scattering would lower the lattice's part, above all where the spins are disordered. In our test at 300 K, MnF₂, MnO and MnTe, and NiO and Fe₂O₃ with a U, came out at 0.7 to 1.4 times their measured conductivities, but Cr₂O₃ at 3.4 times.", "The strongest bonds set the cubic forces' share, which says little of a loosely held atom.", "The carriers' medians are weighted by the heat that each mode carries, and that of the free path needn't be the product of the other two. These medians follow whichever modes still carry the heat, so more scattering can raise them.", "Branches are counted from the lowest at each wavevector.", "The phonons' mesh has 405 wavevectors, and a listed mode's share of the heat is that of all its equivalent wavevectors together. The modes nearest Γ also stand for the longer waves that the mesh misses, so their shares, and those of the lowest frequencies, depend on the mesh.", "Tunnelling between branches is in the conductivity, and is left out of the shares of the heat and of the medians.", "The heat capacity and the diffusivity too are the vibrations' alone.", "Wavevectors q are in the reciprocal axes of the conventional cell.", "The vibrations are calculated without spin–orbit coupling, which can shift them with such heavy atoms.", "The remaining notes are on the crystal's structure and ground state.", "The magnetic orders were compared without spin–orbit coupling, which is strong on Ru, and can change which is lowest.", "r²SCAN can choose the wrong magnetic order, or give one to a crystal that really has none."], "caution": "The crystal's structure or ground state is in some doubt; see the notes after the results.", "values": {"conductivity_W_per_m_K": 4.9, "conductivity_by_axis_W_per_m_K": {"a": 4.5, "b": 4.5, "c": 5.6}, "isotopically_pure_conductivity_W_per_m_K": 4.9, "conductivity_in_100_nm_grains_W_per_m_K": 3.7, "conductivity_by_axis_within_one_100_nm_grain_W_per_m_K": {"a": 3.6, "b": 3.6, "c": 3.9}, "frequency_below_which_heat_is_carried_in_100_nm_grains_cm-1": {"50%": 83, "90%": 225}, "percent_of_heat_by_the_lowest_three_branches_in_100_nm_grains": 57, "lattice_thermal_diffusivity_mm2_per_s": 1.5, "isochoric_heat_capacity_MJ_per_m3_K": 3.33, "heat_carriers": {"median_free_path_nm": 20, "median_speed_km_per_s": 3.0, "median_lifetime_ps": 6.3, "percent_of_heat_capacity_that_carries_half_the_heat": 0.85}, "frequency_below_which_heat_is_carried_cm-1": {"50%": 69, "90%": 192}, "percent_of_heat_by_frequency_cm-1": {"0 to 50": 25, "50 to 100": 46, "100 to 150": 15, "150 to 200": 5, "200 to 250": 3, "250 to 300": 2, "over 300": 4}, "percent_of_heat_by_branch": {"1": 28, "2": 18, "3": 21, "4": 5, "5": 10, "6": 3, "7 to 54": 16}, "modes_that_carry_the_most_heat": [{"branch": 3, "at": "q = (0, 0, 1/5)", "equivalent_wavevectors": 2, "frequency_cm-1": 53, "speed_km_per_s": 7.3, "lifetime_ps": 27, "percent_of_heat": 5.4}, {"branch": 3, "at": "q = (1/9, 0, 1/5)", "equivalent_wavevectors": 8, "frequency_cm-1": 67, "speed_km_per_s": 6.0, "lifetime_ps": 10, "percent_of_heat": 5.4}, {"branch": 1, "at": "q = (1/9, 0, 0)", "equivalent_wavevectors": 4, "frequency_cm-1": 27, "speed_km_per_s": 3.3, "lifetime_ps": 45, "percent_of_heat": 4.5}, {"branch": 1, "at": "q = (1/9, 1/9, 1/5)", "equivalent_wavevectors": 8, "frequency_cm-1": 34, "speed_km_per_s": 2.7, "lifetime_ps": 29, "percent_of_heat": 2.7}, {"branch": 3, "at": "q = (1/9, 0, 0)", "equivalent_wavevectors": 4, "frequency_cm-1": 42, "speed_km_per_s": 5.2, "lifetime_ps": 12, "percent_of_heat": 2.7}, {"branch": 1, "at": "q = (1/9, 0, 1/5)", "equivalent_wavevectors": 8, "frequency_cm-1": 35, "speed_km_per_s": 3.2, "lifetime_ps": 16, "percent_of_heat": 2.4}, {"branch": 5, "at": "q = (1/9, 0, 2/5)", "equivalent_wavevectors": 8, "frequency_cm-1": 108, "speed_km_per_s": 5.6, "lifetime_ps": 6.3, "percent_of_heat": 2.2}, {"branch": 1, "at": "q = (0, 0, 1/5)", "equivalent_wavevectors": 2, "frequency_cm-1": 24, "speed_km_per_s": 3.4, "lifetime_ps": 51, "percent_of_heat": 2.2}], "heat_capacity_weighted_anharmonic_linewidth_percent_of_frequency": 3.4, "cubic_forces_at_classical_thermal_displacements_percent_of_harmonic": 19, "four_phonon_percent_of_heat_carrying_phonons_scattering": 8, "tunnelling_percent_of_conductivity": 11}, "structure": {"cell": {"a": 4.68, "c": 9.48}, "sites": [["Bi", "2a", 0, 0, 0], ["Ga", "2a", 0, 0, 0.3314], ["Ru", "2a", 0, 0, 0.6664], ["O", "4c", 0.1785, 0.1785, 0.498], ["O", "4c", 0.1974, 0.1974, 0.8185], ["O", "4c", 0.2023, 0.2023, 0.1757]], "relaxed_in": "r²SCAN", "starting_structure": "a calculated one from the Alexandria database"}, "ground_state": {"method": "r²SCAN", "program": "dft", "energy_above_hull_meV_per_atom": 42, "magnetic_order": "antiferromagnetic"}, "notes_on_the_results": {"notes": ["The conductivity would be 8% higher without four-phonon scattering, and unchanged in the relaxation-time approximation.", "Our own correction for the longest sound waves, which phono3py's mesh samples poorly, gives 13% of the conductivity.", "The grains' walls are taken to scatter every phonon. The conductivity in grains includes 0.56 W/(m K) of tunnelling, which was calculated again with the walls' scattering added to the modes' widths. The values by axis within one grain include tunnelling.", "Tunnelling isn't calculated again for the mean values without four-phonon scattering and with one isotope of each element, but is held at 0.56 W/(m K).", "By the fitted force constants, the lowest optical mode at Γ is 80 cm⁻¹, moving the atoms mostly perpendicular to c, with 81% of its kinetic energy on Bi; and the lowest mode of the waves that double the cell, at Z, is 53 cm⁻¹, moving the atoms mostly perpendicular to c, with 59% of its kinetic energy on Bi, 16% on Ru, 13% on O and 12% on Ga. A mode can be low because its atoms are heavy, so these shares needn't show which atom is held most loosely.", "A separate calculation of its harmonic spectrum, by frozen waves, found no imaginary mode at its own wavevectors.", "The remaining notes are on the crystal's structure and ground state.", "The ground state's band edges weren't searched for again with spin–orbit coupling, so its gap with that may be too wide.", "Without a U, the gap in r²SCAN of a compound with moments on an open d shell can be several times too narrow."]}, "run_times": {"this_property": ["Drawing of randomly displaced supercells: 3 s on 4 vCPUs (AMD EPYC).", "r²SCAN single point, 42 runs (spin-polarised): from 93 s (108 atoms, 18 k-points) to 9.5 min (180 atoms, 16 k-points) on 16 vCPUs, summing to 2.5 h.", "r²SCAN single point, 2 runs (180 atoms, 48 k-points, spin-polarised): 11 to 18 min each on 32 vCPUs (Intel Xeon).", "phono3py and FourPhonon, phonon Boltzmann transport with three-phonon scattering and randomly sampled four-phonon processes, after a fit of force constants to given forces (18 atoms, 405 three-phonon q-points): 4.4 min on 16 vCPUs (AMD EPYC).", "Together these used 57 vCPU-hours."]}}